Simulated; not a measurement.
{"material": "amorphous SiO₂/largely crystalline HfO₂ with an oxide layer of 75% Be and 25% Ge", "family": "dipole layers between amorphous silica and largely crystalline hafnia", "design": {"dopant": "Be", "codopant": "Ge", "share": 25}, "added_cations_1e14_per_cm2": {"Be": 5.44, "Ge": 1.81}, "method": "Learned potentials made this structure. NEP89 quenched the two films, and PET-MAD relaxed them, and then, with every mass set to 25 u, melted the middle of the stack at 5000 K, held it at 3200 K for 4.5 ps, cooled it to 1400 K in 9 ps and then to 100 K, and relaxed it. r²SCAN at 500 eV (PAW, Γ point, dipole correction) then relaxed it for up to 12 steps, towards 0.12 eV/Å. Atoms tagged 0 stayed where the potentials put them, and those tagged 2 moved as one body. The undoped stacks' and crystalline oxides' values were calculated beforehand in the DFT code, with the same PAW files. A threshold shift is the vacuum step of a blank, which is the same stack with a layer of HfO₂, less this stack's.", "check_against_measurements": "This method missed its check: for six elements, differences between mean shifts were 0.32 V off, where 0.25 was allowed and predicting no change gives 0.44. That supports a large change's direction, and not its size. The other quantities are unchecked. No measured shift was compared for Be. No measured shift was compared for Ge.", "limits": "There is no silicon channel, gate metal or fixed charge, and the layer was put at the interface by hand. The potentials have no explicit long-range electrostatics. PET-MAD's energies favour large dipoles more than r²SCAN's do, so it probably exaggerates differences between layers. The slab's free faces can set its gap. The melt's height is fixed by an assumed volume for each oxide, which the added thickness mostly repeats.", "note": "This is one small glass. Its step scatters from glass to glass by 0.6 to 1.2 V, depending on the layer, so only the mean of many is a prediction. A state's shares are as the DFT code divides it among the atoms, and another division would give other shares.", "zero_of_the_shifts": "The blank only adds HfO₂ to HfO₂, which should shift nothing, yet its vacuum step lies 0.26 ± 0.05 V from that of the stack with no layer, for an unknown cause. So the zero of these shifts is unsure by about that much, and those from the blank were mostly more negative than the measured ones.", "threshold_shift_of_all_cells_V": {"mean": 0.095, "standard_error": 0.079, "cells": 124, "mean_from_the_stack_with_no_layer": 0.355}, "r2SCAN": {"vacuum_step_hafnia_less_silica_eV": -2.644, "slab_gap_eV": 3.679, "highest_filled_state_shares": {"O": 0.95, "Si": 0.03, "Hf": 0.0, "Be": 0.02, "Ge": 0.0}, "lowest_empty_state_shares": {"O": 0.4, "Si": 0.0, "Hf": 0.6, "Be": 0.0, "Ge": 0.0}, "threshold_shift_V": 1.0, "largest_force_left_eV_per_angstrom": 0.087, "dopants": {"Be": {"effective_coordination_number": 3.01, "oxygen_bond_angstrom": 1.556, "share_of_its_oxygens_on_Si": 0.6, "share_of_its_oxygens_on_Hf": 0.53}, "Ge": {"effective_coordination_number": 3.94, "oxygen_bond_angstrom": 1.748, "share_of_its_oxygens_on_Si": 0.25, "share_of_its_oxygens_on_Hf": 0.75}}, "Si_O_Si_bridges": 40, "oxygens_on_one_Si": 16, "O_O_bonds": 0}, "structure_from_the_learned_potentials": {"cell_angstrom": [10.5, 10.5, 28.0], "elements": "O O O O O O Si Si Si O O O Si O Si Si Si Si O O O O O Si O O O Si O O Si O O O Si O O O Si O O Si O O O O O Si Si O Si O O O O O Si O O Si O Si O Si Si Si O O Si O O O O Hf Hf O Hf Hf O O Hf O O O Hf O O O O O O O Hf O Hf O O O O O Hf Hf O O O Hf Hf Hf O Hf O Hf O O O Hf O Hf O O O O O Hf O O O O O Hf O O Hf O Hf O O O Hf O O Hf Hf O Be O O Be O Ge O Be Be Ge O O O O Be O O Be", "tags": "110011000000110100011000011101011011011011000001000010111000010101010111122221121222212121222121212221222112111121121212212111122212111111112212111111111111111111", "positions_angstrom": [[1.798, 3.298, 11.259], [3.134, 5.518, 10.46], [2.245, 6.961, 5.926], [9.739, 0.756, 5.14], [0.227, 1.286, 10.799], [6.632, 9.998, 10.21], [4.377, 3.445, 6.708], [8.325, 4.834, 6.488], [2.793, 5.748, 6.855], [3.972, 4.904, 6.075], [1.731, 2.239, 8.778], [9.006, 8.667, 5.467], [5.945, 7.917, 13.046], [4.858, 8.976, 12.519], [6.05, 4.673, 8.716], [7.579, 9.881, 11.471], [5.438, 9.182, 6.544], [8.047, 7.608, 6.264], [8.058, 1.578, 6.91], [2.751, 2.92, 14.729], [4.067, 7.953, 10.258], [2.16, 9.079, 7.677], [0.265, 2.458, 6.716], [9.608, 6.411, 8.499], [4.755, 3.789, 8.268], [7.286, 4.035, 9.699], [5.418, 6.344, 12.951], [10.48, 10.231, 11.006], [3.973, 8.956, 5.869], [8.808, 3.942, 11.845], [6.451, 1.424, 6.788], [7.53, 0.823, 12.217], [4.643, 1.895, 16.431], [10.213, 9.863, 7.347], [8.819, 4.333, 10.258], [10.055, 3.455, 9.658], [1.187, 9.284, 5.269], [5.558, 6.004, 9.444], [4.087, 3.205, 15.628], [9.506, 5.06, 7.601], [9.251, 5.903, 9.997], [4.852, 4.813, 13.203], [5.422, 9.258, 8.187], [1.712, 4.614, 7.326], [3.032, 2.526, 6.594], [6.487, 8.022, 6.138], [5.645, 2.652, 6.076], [4.005, 6.5, 9.617], [9.346, 2.083, 6.05], [3.34, 6.514, 8.167], [2.411, 8.58, 6.141], [6.914, 4.845, 7.335], [7.302, 8.475, 12.308], [8.411, 7.38, 7.873], [0.773, 9.451, 9.824], [9.005, 9.67, 10.777], [0.867, 2.601, 10.138], [0.404, 7.352, 8.27], [8.251, 6.157, 5.551], [1.647, 2.975, 7.349], [6.047, 0.08, 5.984], [3.84, 9.189, 11.247], [5.942, 1.275, 8.321], [10.491, 6.832, 14.701], [10.173, 9.781, 5.726], [5.475, 10.471, 9.241], [8.738, 3.546, 5.566], [4.182, 0.002, 10.274], [0.667, 8.96, 8.291], [10.271, 5.831, 13.502], [0.18, 9.991, 12.626], [3.593, 4.072, 16.956], [1.848, 6.983, 18.654], [2.054, 4.485, 21.328], [9.051, 4.479, 21.334], [0.302, 0.343, 21.036], [0.307, 7.068, 22.43], [7.34, 7.956, 18.786], [5.623, 9.516, 19.112], [7.305, 5.594, 21.049], [1.851, 0.078, 17.486], [7.305, 0.345, 21.043], [5.556, 5.924, 22.86], [0.286, 3.065, 20.845], [3.803, 1.815, 22.429], [6.231, 8.123, 14.639], [2.052, 0.675, 22.846], [2.372, 1.741, 18.524], [5.551, 3.113, 22.814], [2.03, 9.432, 19.239], [2.062, 8.368, 22.792], [3.821, 8.317, 20.841], [0.298, 1.816, 22.428], [9.032, 6.898, 18.709], [3.812, 7.07, 22.429], [7.478, 1.172, 17.639], [9.058, 8.366, 22.806], [3.914, 6.652, 17.221], [2.058, 5.928, 22.852], [2.046, 3.115, 22.795], [5.558, 9.73, 21.325], [0.088, 8.078, 18.808], [9.054, 0.67, 22.854], [3.807, 0.345, 21.034], [5.562, 8.366, 22.804], [7.342, 2.718, 12.767], [5.598, 0.314, 17.539], [5.557, 4.479, 21.337], [0.573, 3.394, 13.641], [3.896, 3.033, 18.735], [2.111, 4.282, 19.164], [7.19, 2.972, 18.703], [5.549, 0.67, 22.852], [1.434, 0.731, 15.658], [0.834, 3.812, 16.945], [7.301, 1.816, 22.436], [9.298, 2.003, 15.912], [9.053, 9.729, 21.327], [10.5, 1.152, 18.031], [9.06, 5.923, 22.858], [3.811, 3.066, 20.848], [8.462, 3.895, 14.18], [3.809, 5.592, 21.044], [9.107, 0.041, 16.903], [6.776, 6.699, 17.014], [5.592, 4.212, 19.16], [5.395, 1.674, 18.953], [9.045, 3.113, 22.812], [7.299, 3.063, 20.851], [2.056, 9.734, 21.321], [8.956, 9.464, 19.153], [0.304, 5.591, 21.043], [3.744, 8.146, 18.707], [0.596, 8.27, 14.144], [0.707, 2.516, 15.401], [9.078, 3.683, 19.114], [4.968, 4.289, 14.77], [7.36, 9.161, 16.971], [0.439, 2.93, 18.746], [6.773, 2.047, 14.584], [0.301, 8.316, 20.843], [7.31, 7.07, 22.436], [2.144, 5.561, 17.282], [7.311, 8.314, 20.846], [9.773, 4.393, 13.28], [0.272, 9.223, 17.188], [7.224, 3.828, 16.911], [10.077, 9.519, 14.028], [5.495, 7.023, 19.057], [7.46, 7.752, 15.784], [2.435, 9.174, 11.971], [1.343, 8.969, 12.924], [2.127, 3.576, 13.37], [7.856, 2.986, 15.56], [9.026, 7.156, 15.417], [1.03, 6.33, 15.867], [3.25, 4.6, 12.845], [5.735, 3.768, 12.34], [2.725, 4.481, 11.35], [9.095, 9.963, 15.047], [3.77, 9.696, 17.293], [5.394, 6.36, 17.646]]}, "structure_after_r2SCAN": {"cell_angstrom": [10.5, 10.5, 28.0], "elements": "O O O O O O Si Si Si O O O Si O Si Si Si Si O O O O O Si O O O Si O O Si O O O Si O O O Si O O Si O O O O O Si Si O Si O O O O O Si O O Si O Si O Si Si Si O O Si O O O O Hf Hf O Hf Hf O O Hf O O O Hf O O O O O O O Hf O Hf O O O O O Hf Hf O O O Hf Hf Hf O Hf O Hf O O O Hf O Hf O O O O O Hf O O O O O Hf O O Hf O Hf O O O Hf O O Hf Hf O Be O O Be O Ge O Be Be Ge O O O O Be O O Be", "tags": "110011000000110100011000011101011011011011000001000010111000010101010111122221121222212121222121212221222112111121121212212111122212111111112212111111111111111111", "positions_angstrom": [[1.649, 3.62, 11.122], [3.558, 5.384, 10.484], [2.245, 6.961, 5.926], [9.739, 0.756, 5.14], [0.49, 1.33, 10.916], [6.466, 10.1, 10.307], [4.377, 3.445, 6.708], [8.325, 4.834, 6.488], [2.793, 5.748, 6.855], [3.972, 4.904, 6.075], [1.731, 2.239, 8.778], [9.006, 8.667, 5.467], [5.957, 8.152, 13.039], [4.836, 9.145, 12.467], [6.05, 4.673, 8.716], [7.529, 10.119, 11.466], [5.438, 9.182, 6.544], [8.047, 7.608, 6.264], [8.058, 1.578, 6.91], [2.7, 3.316, 14.932], [4.024, 7.939, 10.289], [2.16, 9.079, 7.677], [0.265, 2.458, 6.716], [9.608, 6.411, 8.499], [4.755, 3.789, 8.268], [7.24, 4.046, 9.752], [5.436, 6.572, 12.978], [10.444, 10.34, 10.956], [3.973, 8.956, 5.869], [8.803, 4.057, 11.884], [6.451, 1.424, 6.788], [7.447, 1.036, 12.254], [4.61, 2.262, 16.58], [10.213, 9.863, 7.347], [8.793, 4.325, 10.262], [9.914, 3.316, 9.655], [1.187, 9.284, 5.269], [5.672, 6.124, 9.28], [4.083, 3.572, 15.756], [9.506, 5.06, 7.601], [9.283, 5.875, 9.994], [4.816, 5.067, 13.222], [5.422, 9.258, 8.187], [1.712, 4.614, 7.326], [3.032, 2.526, 6.594], [6.487, 8.022, 6.138], [5.645, 2.652, 6.076], [4.116, 6.518, 9.571], [9.346, 2.083, 6.05], [3.34, 6.514, 8.167], [2.411, 8.58, 6.141], [6.914, 4.845, 7.335], [7.34, 8.715, 12.343], [8.411, 7.38, 7.873], [0.682, 9.447, 9.827], [8.902, 10.091, 10.64], [0.859, 2.675, 10.114], [0.404, 7.352, 8.27], [8.251, 6.157, 5.551], [1.647, 2.975, 7.349], [6.047, 0.08, 5.984], [3.768, 9.226, 11.21], [5.942, 1.275, 8.321], [10.429, 7.058, 14.78], [10.173, 9.781, 5.726], [5.393, 10.494, 9.217], [8.738, 3.546, 5.566], [4.038, 0.004, 10.176], [0.667, 8.96, 8.291], [10.181, 6.069, 13.577], [0.035, 9.953, 12.554], [3.627, 4.455, 17.08], [1.791, 7.264, 18.745], [2.02, 4.744, 21.406], [9.017, 4.738, 21.412], [0.268, 0.602, 21.114], [0.273, 7.327, 22.507], [7.297, 8.22, 18.846], [5.6, 9.786, 19.181], [7.271, 5.853, 21.127], [1.812, 0.375, 17.564], [7.271, 0.604, 21.121], [5.522, 6.183, 22.938], [0.252, 3.324, 20.923], [3.769, 2.074, 22.507], [6.209, 8.407, 14.64], [2.018, 0.934, 22.924], [2.335, 2.032, 18.609], [5.516, 3.372, 22.891], [1.987, 9.713, 19.314], [2.028, 8.627, 22.87], [3.787, 8.576, 20.918], [0.264, 2.075, 22.506], [8.988, 7.171, 18.783], [3.778, 7.329, 22.506], [7.448, 1.438, 17.724], [9.024, 8.624, 22.884], [3.843, 7.011, 17.274], [2.024, 6.187, 22.93], [2.011, 3.374, 22.873], [5.523, 9.989, 21.402], [0.037, 8.363, 18.883], [9.02, 0.929, 22.932], [3.772, 0.604, 21.112], [5.528, 8.625, 22.882], [7.279, 2.922, 12.804], [5.562, 0.615, 17.633], [5.522, 4.738, 21.415], [0.577, 3.685, 13.714], [3.876, 3.314, 18.81], [2.078, 4.563, 19.247], [7.167, 3.244, 18.769], [5.514, 0.929, 22.93], [1.411, 1.045, 15.745], [0.803, 4.087, 17.038], [7.267, 2.075, 22.514], [9.252, 2.282, 15.985], [9.019, 9.988, 21.405], [10.46, 1.428, 18.105], [9.026, 6.182, 22.936], [3.777, 3.325, 20.926], [8.411, 4.124, 14.211], [3.775, 5.851, 21.122], [9.085, 0.316, 16.931], [6.705, 7.003, 17.041], [5.57, 4.471, 19.253], [5.36, 1.938, 19.058], [9.01, 3.372, 22.89], [7.265, 3.322, 20.929], [2.021, 9.993, 21.398], [8.915, 9.727, 19.238], [0.269, 5.85, 21.121], [3.707, 8.449, 18.776], [0.579, 8.47, 14.235], [0.657, 2.806, 15.48], [9.044, 3.954, 19.198], [4.938, 4.599, 14.82], [7.363, 9.434, 17.01], [0.41, 3.201, 18.821], [6.72, 2.282, 14.65], [0.267, 8.575, 20.921], [7.275, 7.329, 22.513], [2.1, 5.855, 17.378], [7.277, 8.573, 20.924], [9.723, 4.617, 13.308], [0.24, 9.51, 17.263], [7.182, 4.087, 16.97], [10.04, 9.69, 14.042], [5.448, 7.294, 19.112], [7.41, 8.04, 15.813], [2.382, 9.174, 11.98], [1.252, 9.02, 12.897], [2.113, 3.982, 13.619], [7.8, 3.248, 15.604], [8.984, 7.421, 15.511], [0.966, 6.554, 15.948], [3.189, 4.848, 12.902], [5.676, 3.976, 12.404], [2.727, 4.608, 11.353], [9.114, 10.232, 15.076], [3.737, 10.016, 17.387], [5.327, 6.696, 17.673]]}, "run_times": ["melt and quench of 2 cells with the learned potential PET-MAD, 64 runs (162 atoms): 2,275 to 5,627 s each on 4 vCPUs (AMD EPYC, Intel Xeon).", "r²SCAN relaxation, 128 runs (162 atoms): 109 to 960 s each on 16 vCPUs (AMD EPYC, Intel Xeon).", "HSE06 single point, 4 runs (162 atoms): 334 to 816 s each on 16 vCPUs (AMD EPYC, Intel Xeon)."]}